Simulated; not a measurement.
{"formula": "CdSnAsP", "space_group": "I2_12_12_1", "property": "Raman spectrum", "method": {"name": "harmonic modes at Γ, from force constants by displacements in r²SCAN+rVV10, and Born charges and Raman tensors by perturbation theory in r²SCAN, with Placzek's formula for a powder's areas at 532 nm and 300 K, off resonance", "program": "The DFT code, with our own scripts for the modes, their symmetries and their areas", "known_error": "In our tests on 40 insulators, half of 110 measured Raman lines were met within 1.4%, and nine in ten within 7%."}, "notes": ["Strongest means of largest area. Widths aren't calculated, and a narrow line may stand taller.", "Only a few kinds of bond are examined in naming a mode's motion, so it may also stretch others.", "The values leave out spin–orbit coupling."], "caution": "Some of these results are doubtful; see the notes after them.", "structure": {"cell": {"a": 5.967, "b": 6.04, "c": 11.78}, "sites": [["Cd", "4c", 0, 0.25, 0.1157], ["Sn", "4c", 0, 0.25, 0.6237], ["As", "4a", 0.2479, 0, 0.25], ["P", "4b", 0.25, 0.5122, 0]], "relaxed_in": "r²SCAN+rVV10", "starting_structure": "a calculated one, made by putting other elements into a structure from the Materials Project or the Crystallography Open Database and relaxing it with the learned potential PET-OMat"}, "values": {"lines_allowed_by_symmetry": 21, "strongest_line_cm-1": null, "strongest_line_percent_of_area": null, "strongest_line_efficiency_1e-9_per_cm_per_sr": null, "total_efficiency_1e-9_per_cm_per_sr": null, "lines": [{"frequency_cm-1": 49, "symmetry": "B2", "area_percent_of_strongest": null, "kinetic_energy_and_motion": "Cd 64%, Sn 16%"}, {"frequency_cm-1": 51, "symmetry": "B3", "area_percent_of_strongest": null, "kinetic_energy_and_motion": "Cd 66%"}, {"frequency_cm-1": 66, "symmetry": "B1", "area_percent_of_strongest": null, "kinetic_energy_and_motion": "Cd 45%, Sn 37%"}, {"frequency_cm-1": 70, "symmetry": "A", "area_percent_of_strongest": null, "kinetic_energy_and_motion": "Cd 63%, Sn 21%"}, {"frequency_cm-1": 80, "symmetry": "B2", "area_percent_of_strongest": null, "kinetic_energy_and_motion": "Sn 47%, As 29%, Cd 24%"}, {"frequency_cm-1": 89, "symmetry": "B3", "area_percent_of_strongest": null, "kinetic_energy_and_motion": "Sn 62%, Cd 26%"}, {"frequency_cm-1": 138, "symmetry": "B3", "area_percent_of_strongest": null, "kinetic_energy_and_motion": "Cd 58%, Sn 34%"}, {"frequency_cm-1": 145, "symmetry": "B2", "area_percent_of_strongest": null, "kinetic_energy_and_motion": "Sn 50%, Cd 48%"}, {"frequency_cm-1": 167, "symmetry": "A", "area_percent_of_strongest": null, "kinetic_energy_and_motion": "Sn 56%, Cd 34%"}, {"frequency_cm-1": 194, "symmetry": "B1", "area_percent_of_strongest": null, "kinetic_energy_and_motion": "As 83%, Cd 15%"}, {"frequency_cm-1": 197, "symmetry": "B2", "area_percent_of_strongest": null, "kinetic_energy_and_motion": "As 72%, Cd 28%"}, {"frequency_cm-1": 205, "symmetry": "A", "area_percent_of_strongest": null, "kinetic_energy_and_motion": "As 76%, Sn 17%"}, {"frequency_cm-1": 216, "symmetry": "B1", "area_percent_of_strongest": null, "kinetic_energy_and_motion": "As 78%, Sn 18%"}, {"frequency_cm-1": 224, "symmetry": "B3", "area_percent_of_strongest": null, "kinetic_energy_and_motion": "As 57%, Sn 40%"}, {"frequency_cm-1": 234, "symmetry": "B2", "area_percent_of_strongest": null, "kinetic_energy_and_motion": "As 63%, Sn 37%"}, {"frequency_cm-1": 275, "symmetry": "B3", "area_percent_of_strongest": null, "kinetic_energy_and_motion": "P 85%; stretches Cd–P"}, {"frequency_cm-1": 278, "symmetry": "B1", "area_percent_of_strongest": null, "kinetic_energy_and_motion": "P 92%; stretches Cd–P"}, {"frequency_cm-1": 306, "symmetry": "B2", "area_percent_of_strongest": null, "kinetic_energy_and_motion": "P 81%; stretches Sn–P and Cd–P"}, {"frequency_cm-1": 317, "symmetry": "A", "area_percent_of_strongest": null, "kinetic_energy_and_motion": "P 91%; stretches Cd–P and Sn–P"}, {"frequency_cm-1": 325, "symmetry": "B3", "area_percent_of_strongest": null, "kinetic_energy_and_motion": "P 85%, Sn 15%; stretches Sn–P"}, {"frequency_cm-1": 329, "symmetry": "B1", "area_percent_of_strongest": null, "kinetic_energy_and_motion": "P 90%; stretches Sn–P"}], "optical_modes_by_where_symmetry_allows_them": {"Raman": "4A", "Raman and infrared": "5B1 + 6B2 + 6B3"}, "mean_electronic_permittivity": 12.31}, "ground_state": {"method": "r²SCAN+rVV10", "program": "dft", "energy_above_hull_meV_per_atom": 4, "magnetic_order": "none"}, "notes_on_the_results": {"notes": ["In r²SCAN+rVV10 the least direct gap is only 0.40 eV, under our limit of 0.7 eV, below which a response of third order depends strongly on the gap, and may not be converged. So the lines' areas are unsettled, and nothing that rests on them counts as a value.", "Its lines under 50 cm⁻¹ aren't counted among the strongest, in the shares or in the efficiencies. They lie close to the laser's own line, and their areas go nearly as the inverse square of an unsure frequency. As calculated, and in percent of the strongest line above 50 cm⁻¹, the area is under 1 at 49 cm⁻¹.", "By the unsettled areas, the line of largest area above 50 cm⁻¹, at 205 cm⁻¹ and of symmetry A, has an efficiency of 10682 × 10⁻⁹ per cm and steradian, and 34% of the area of all the transverse lines above 50 cm⁻¹. Together, they have 31842 × 10⁻⁹ per cm and steradian.", "In the vibration at 205 cm⁻¹, with the largest move of an atom taken as 0.1 Å, the first-order changes of length include +0.02 Å for Cd–P (2.57 Å long), −0.08 Å for Sn–As (2.60 Å long) and +0.06 Å for Cd–As (2.64 Å long).", "With a least direct gap of only 0.40 eV in r²SCAN+rVV10, the Raman strengths are rough, and in our test a gap of 1.2 eV gave ZnO the wrong strongest line. They grow fast as a gap narrows, so any error in the gap shows in them, and a laser of 2.33 eV that is near the real gap, or above it, gives other strengths, by resonance.", "Polar modes are given at their transverse frequencies, with only the Raman area that is scattered within about 15 cm⁻¹ of those. Their longitudinal and oblique waves scatter at other frequencies, up to 336 cm⁻¹, and are left out of the lines, the total and the shares.", "A separate calculation of its harmonic spectrum, by frozen waves, found no imaginary mode at its own wavevectors.", "The remaining notes are on the crystal's structure and ground state.", "In r²SCAN+rVV10, a gap as narrow as this crystal's is often half the real one, or less."]}, "run_times": {"this_property": ["r²SCAN+rVV10 finite-difference Γ-point phonons with their ground state (8 atoms, 200 k-points): 1.7 min on 16 vCPUs (AMD EPYC).", "r²SCAN DFPT permittivity and Born charges with their ground state (8 atoms, 200 k-points, further k-points of its own for the field's response): 2.2 min on 16 vCPUs (AMD EPYC).", "r²SCAN DFPT Raman tensors and χ⁽²⁾ with their ground state (8 atoms, 4×4×4 k-mesh, 9×9×9 k-mesh for the density and further k-points of its own for the field's response): 20 min on 16 vCPUs (AMD EPYC).", "Together these used 6.3 vCPU-hours."]}}